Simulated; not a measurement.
{"film": "amorphous Ga–Zn oxide (Ga:Zn = 5:1)", "defect": "an oxygen vacancy", "series": "Oxygen vacancies in amorphous Ga–Zn oxide (Ga:Zn = 5:1), from site to site", "method": "Plane-wave PAW DFT in our DFT code, at the one k-point (¼, ¼, ¼) and at the film's own fixed lattice. r²SCAN found the structures, with the middle of a smooth cutoff at 330 eV in the searches and then at 540 eV. HSE06, DD-PBE0 and HISS are single points at those structures, at 510 eV. DD-PBE0 has 1/ε∞ = 0.309 of exact exchange, by the film's calculated ε∞, and HISS is a double range-separated hybrid. An even number of electrons was relaxed without spin, and then tested for a lower magnetic state in r²SCAN, but in the hybrids only at saddles with a narrow gap. \"HSE06, relaxed\" is no single point, but has each structure converged again in HSE06. At each charge DFT relaxed starting structures about the site, and for a full shell that stayed there a learned potential proposed more. The lowest form at the site was taken, which needn't be the lowest in the cell. Where hops were searched, it then settled, step by step, into any lower minimum that it reaches with its electrons kept, either over less than 0.2 eV or, if that minimum is no hop away, by a way no higher than its lowest hop. Values are for the settled form unless they say otherwise. A vacancy lies at that O site of the perfect film which is left over when all O are matched to those by the least movement, so it can move while trapped electrons stay on some of the same metals. An ionised one often settles at another site, and its main level then includes that move. Annealing, which wasn't done, would let an ionised one find lower sites and the glass close up further about it, and so raise its levels. A formation energy has the Fermi level at the conduction edge, counts O from ½O₂ and H from ½H₂ at rest, and has Kumagai and Oba's correction for a charge's images. A level (q/q′) is the Fermi level at which those charges tie. Levels are counted from the same method's conduction edge in the perfect cell, with its atoms at rest, so a negative one is in the gap and a positive one in the band. That edge is at Γ, from a 2×2×2 mesh. Electrons that spread over more than a quarter of the atoms are the band's, and give no value. Atoms' shares and charges, lengths and harmonic wavenumbers are r²SCAN's. A free energy adds the ideal gas and three modes for each atom that comes or goes, and no other change in the film's vibrations or edges. To see whether the glass itself had relaxed, each full shell's form was undone, with any missing O put back in the best of up to 25 holes. A form one hop away wasn't, and may include such a gain. It's the end of one of the lowest few hops, and others may end lower. In, Ga and Zn count as bonded to O within 2.65, 2.35 and 2.5 Å, and to H within 2.45, 2.2 and 2.25. A bond to O is broken or made if it passes that by 0.15 Å on both sides. Coordinates are in Å from the O, the vacant site, the H or the middle of two H.", "film's_making": "The film is modelled by 8 cubic, periodic and stoichiometric cells of 174 atoms, with no surface and no hydrogen of their own. A learned potential cooled each from a melt, at 10 K/ps from 1,900 to 700 K, at no pressure. r²SCAN relaxed the cells to zero pressure, though a cube keeps a shear stress of about 1 GPa, and aged them: it put a vacancy (neutral, and +2) or a proton at each O, or a hydride beside each metal atom, relaxed, undid that and relaxed again, and kept any form that was over 0.04 eV lower with no O–O or metal–metal bond. A wider search can still find lower ones. A sputtered or ALD film isn't made so, and its structure may differ.", "known_errors": "At 34 sites r²SCAN's search was repeated with twice the effort and another seed. Of their 60 forms, 49 kept their energy within 0.05 eV. Seven came out lower, by up to 0.4 eV (about 30% of r²SCAN's gap), and four higher, by up to 0.75. Forms in five compositions were relaxed again in cells eight times as large, in r²SCAN at the lower cutoff and with no new search. Some bare vacancies then gave their electrons to the band, and fell by 0.4 to 1.5 eV (30% of r²SCAN's gap or more), so the small cell can hold forms that a film wouldn't. They were all three neutral ones whose filled level lay within 0.3 eV of the conduction edge, three of 13 from there to 0.7, and seven of nine at +1 within 0.6, but none of 13 deeper forms. With electrons kept at the defect, 39 levels moved by 0.05 eV (root mean square; 4% of that gap), and 81 formation energies by 0.06, but 20 others, in which more than five atoms move over 0.5 Å, by 0.18 (15%). At the same structures, 16 r²SCAN levels differed in VASP by 0.04 eV, and 40 formation energies by 0.07 (root mean squares; 3 and 5% of the gap). From each method's conduction edge, 29 levels lay on average 0.57 eV higher in r²SCAN than in the RPA with G₀W₀'s edge, and 0.40 higher in HSE06 (19 and 14% of G₀W₀'s gap). DD-PBE0's and HISS's differed from the RPA's by 2 and 5% of it (root mean squares), though their gaps are 17% wider. Where the ionised vacancy barely stays at its site, how far it settles depends on the search. ", "lab_check": "We found no measured thermodynamic level or formation energy of this defect in an amorphous film, so those and their trends with composition are unchecked. In crystalline ZnO, each method makes the vacancy deep, with no stable +1 charge, as is observed. Its filled level's depth there was 32% (1.0 eV) less than its absorption peak's energy in HSE06, which misses our bar of 0.8 eV, and 9 to 11% less in DD-PBE0 and HISS. With no bar set, 53 neutral vacancies' filled levels in amorphous InGaZnO₄ were compared with the mean optical depths of states in two sorts of transistor, which were put down to vacancies only by comparison with DFT. On average HSE06's were 17 and 31% too shallow, DD-PBE0's 36 and 13% too deep, and HISS's within 15%. HSE06's gap of amorphous InGaZnO₄ is 21% under measured ones, and DD-PBE0's and HISS's are 8 to 9% over.", "cell": {"atoms": "Ga60 Zn12 O102", "side_Å": 12.83, "film's_density_g/cm³": 5.2}, "site": "cell 5, site 133 (Ga2Zn), an O that was chosen at random, apart from its cell's others", "that_O_in_the_perfect_film": {"its_metals_(and_how_many_O_each_has)": "Ga at 1.81 Å (4 O), Ga at 1.92 Å (5 O), Zn at 2.02 Å (4 O)", "Bader_charge_e": -1.32, "electron's_potential_energy_over_the_mean_at_O_eV": 0.44, "atoms_within_3.5_Å_xyz": "O 0.00 0.00 0.00; Ga -0.68 1.62 0.44; Ga 0.75 -1.02 -1.44; Zn -0.74 -1.72 0.76; O -0.79 -0.60 -2.48; O 1.55 1.46 1.63; O 0.69 -2.57 -0.38; O 2.56 -0.39 -0.88; Ga 2.58 0.15 0.90; O -1.53 1.30 2.09; O -2.04 1.86 -0.95; Ga -1.60 1.01 -2.57; O 0.14 3.31 0.34; O -0.52 -2.00 2.62; O -2.55 -2.18 0.19; O 2.38 -1.32 1.98"}, "cell's_gap_eV": {"r²SCAN": 2.24, "HSE06": 3.39, "DD-PBE0": 4.71, "HISS": 4.43, "HSE06, relaxed": 3.41}, "calculated_static_permittivity_in_the_correction": 11.0, "charges": [{"charge": "+2", "starting_structures": "28, of which 1 went to another place or bonding", "has_settled_at_another_O_site": {"its_metals_(and_how_many_O_each_has)": "Ga at 1.81 Å (4 O), Ga at 1.91 Å (5 O), Zn at 1.96 Å (4 O)", "Bader_charge_e": -1.3, "electron's_potential_energy_over_the_mean_at_O_eV": 0.25}, "from_the_chosen_site_Å": 2.67, "film's_change": {"furthest_move": "O by 1.59 Å", "move_over_0.5_Å": "2 O and 3 Zn", "bonds_broken": "3 Zn–O", "bonds_made": "3 Ga–O and 2 Zn–O"}, "atoms_within_3.5_Å_xyz": "O 0.42 0.90 1.25; Ga -0.75 1.81 0.06; Ga 1.71 -0.44 1.11; O 1.89 -1.35 -0.59; Zn 0.64 -1.14 -2.12; O 0.27 2.58 -1.23; O -2.14 1.48 -1.25; O -0.08 0.43 -3.01; O 1.30 -1.90 2.08; O -1.35 2.65 1.59; O 2.98 1.08 -1.27; O -1.81 -1.59 2.45", "formation_energy_eV": {"r²SCAN": 4.31, "HSE06": 4.66, "DD-PBE0": 5.81, "HISS": 5.68, "HSE06, relaxed": 4.74}, "of_which_the_images'_correction_in_r²SCAN_eV": 0.53, "a_lower_form_one_hop_away": {"hop": "the vacancy moves", "barrier_in_r²SCAN_eV": 0.85, "formation_energy_eV": {"r²SCAN": 4.18, "HSE06": 4.52, "DD-PBE0": 5.72, "HISS": 5.64, "HSE06, relaxed": 4.58}}, "formation_energy_at_the_chosen_site,_before_it_settles_eV": {"r²SCAN": 4.45, "HSE06": 4.75, "DD-PBE0": 5.87, "HISS": 5.7, "HSE06, relaxed": 4.82}}, {"charge": "+1", "starting_structures": "9, of which 1 gave electrons to the conduction band", "trapped_electrons": {"of_the_highest_filled_level": "Ga with 4 O has 30% (and gains 0.43 e), Ga with 4 O has 5% (and gains 0.11 e)", "closest_of_those_metals": "Ga–Ga at 3.68 Å, against 3.54 in the perfect film"}, "film's_change": {"furthest_move": "Zn by 0.64 Å", "move_over_0.5_Å": "1 Zn and 1 O", "bonds_broken": "1 Ga–O and 2 Zn–O", "bonds_made": "3 Ga–O and 2 Zn–O"}, "trapped_electrons'_Kohn–Sham_level_eV": {"r²SCAN": -0.61, "HSE06": -1.1, "DD-PBE0": -2.16, "HISS": -1.55, "HSE06, relaxed": -1.22}, "formation_energy_eV": {"r²SCAN": 4.58, "HSE06": 4.68, "DD-PBE0": 5.29, "HISS": 5.39, "HSE06, relaxed": 4.72}, "of_which_the_images'_correction_in_r²SCAN_eV": 0.13}, {"charge": "0", "starting_structures": "38, of which 2 gave electrons to the conduction band", "trapped_electrons": {"of_the_highest_filled_level": "Ga with 3 O has 20% (and gains 0.68 e), Ga with 3 O has 16% (and gains 0.58 e)", "closest_of_those_metals": "Ga–Ga at 2.52 Å, against 3.54 in the perfect film"}, "film's_change": {"furthest_move": "O by 1.02 Å", "move_over_0.5_Å": "2 O, 1 Ga and 1 Zn", "bonds_broken": "3 Ga–O and 1 Zn–O", "bonds_made": "1 Ga–O and 1 Zn–O"}, "atoms_within_3.5_Å_xyz": "Ga 0.59 -0.36 -1.00; Ga -0.54 1.46 0.33; O 0.70 -2.12 -0.47; Zn -0.76 -2.32 0.72; O -0.66 -0.42 -2.43; O 1.65 1.32 1.62; O 2.56 -0.07 -0.82; O -1.46 1.25 2.03; O -2.04 1.89 -0.99; Ga 2.90 0.08 1.03; O 0.19 3.23 0.41; Ga -1.58 1.14 -2.64; O -0.56 -2.06 2.56; O 2.41 -1.39 1.98; O -2.65 -2.25 0.22", "trapped_electrons'_Kohn–Sham_level_eV": {"r²SCAN": -1.83, "HSE06": -2.65, "DD-PBE0": -3.83, "HISS": -3.36, "HSE06, relaxed": -2.68}, "formation_energy_eV": {"r²SCAN": 3.66, "HSE06": 3.37, "DD-PBE0": 3.38, "HISS": 3.48, "HSE06, relaxed": 3.38}}], "level_(+2/0)_from_the_conduction_edge_eV": {"r²SCAN": -0.32, "HSE06": -0.64, "DD-PBE0": -1.21, "HISS": -1.1, "HSE06, relaxed": -0.68}, "that_level_with_the_lower_forms_one_hop_away_eV": {"r²SCAN": -0.26, "HSE06": -0.57, "DD-PBE0": -1.17, "HISS": -1.08, "HSE06, relaxed": -0.6}, "stable_charge_at_the_conduction_edge,_before_any_hop": {"r²SCAN": "0", "HSE06": "0", "DD-PBE0": "0", "HISS": "0", "HSE06, relaxed": "0"}, "those_methods_agree_on_it": true, "levels_with_every_charge_at_the_chosen_site_eV": {"(+2/0)": {"r²SCAN": -0.39, "HSE06": -0.69, "DD-PBE0": -1.24, "HISS": -1.11, "HSE06, relaxed": -0.72}, "(+2/+1)": {"r²SCAN": 0.13, "HSE06": -0.07, "DD-PBE0": -0.57, "HISS": -0.31, "HSE06, relaxed": -0.1}, "(+1/0)": {"r²SCAN": -0.92, "HSE06": -1.3, "DD-PBE0": -1.92, "HISS": -1.91, "HSE06, relaxed": -1.34}}, "correlation_energy_U_there,_the_second_electron's_level_less_the_first's_eV": {"r²SCAN": -1.04, "HSE06": -1.23, "DD-PBE0": -1.34, "HISS": -1.6, "HSE06, relaxed": -1.23}, "note_on_the_runs": "A run of rough relaxations has up to four, with the time of all and the steps of the longest.", "run_times": ["rough r²SCAN relaxations of a search, in our DFT code, 48 runs (173 to 174 atoms): 95 to 2,764 s each on 4 vCPUs (AMD EPYC, AMD EPYC 9755, Intel Xeon).", "relaxations with a learned potential, and not DFT, 2 runs (173 atoms): 5 to 7 s each on one shared H100.", "r²SCAN relaxation and single point, in our DFT code, 7 runs (173 to 174 atoms): 148 to 795 s each on 8 vCPUs (AMD EPYC, AMD EPYC 9755).", "single points in HSE06, DD-PBE0, HISS, with the search for lower states, in our DFT code, 5 runs (173 to 174 atoms): 37 to 132 s each on one H100.", "HSE06 relaxation and single point, in our DFT code, 5 runs (173 to 174 atoms): 20 to 53 s each on one H100.", "the molecule O₂ in each method, in our DFT code (2 atoms): 44 s on one H200.", "r²SCAN force constants by finite differences, in our DFT code (174 atoms): 352 s on 8 vCPUs (AMD EPYC 9755).", "single points in r²SCAN, HSE06, DD-PBE0, HISS, with the search for lower states, in our DFT code (174 atoms): 126 s on one H100.", "single points in HSE06, with the search for lower states, in our DFT code (174 atoms): 47 s on one H100."]}